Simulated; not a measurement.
{"title": "H₂O breaking the last Si–O back bond of (*O)Si(CH₃)₃, on α-cristobalite SiO₂(101) with 4.9 single silanols per nm²", "sort": "cleavage of the last back bond", "process": "chemical etching, by neutral molecules or atoms in a vacuum, with no ions, light or solvent", "equation": "(*O)Si(CH₃)₃ + H₂O(g) → *OH + Si(CH₃)₃(OH)(g)", "notation": "A star marks an atom that is bound to the rest of the solid, a dot a dangling bond, and (g) one molecule or atom in the gas.", "surface": "α-cristobalite SiO₂(101) with 4.9 single silanols per nm². In place of one OH, a further Si atom with CH₃, CH₃ and CH₃ was bound to the surface through O.", "molecules": ["H₂O, water"], "series": [{"series": "A molecule breaks one of a surface atom's bonds (the proton's relay: none; the surface: α-cristobalite SiO₂(101) with 4.9 single silanols per nm²; the site: 1; the bond: to *O (a back bond); the atom's end groups: (CH₃)₃; the atom's bonds to the solid: 1; the added atom: Si through O)", "what_changes": "the etchant", "here": "H₂O"}, {"series": "A molecule breaks one of a surface atom's bonds (the etchant: H₂O; the proton's relay: none; the surface: α-cristobalite SiO₂(101) with 4.9 single silanols per nm²; the site: 1; the bond: to *O (a back bond); the atom's bonds to the solid: 1; the added atom: Si through O)", "what_changes": "the atom's end groups", "here": "(CH₃)₃"}], "method": {"slab": "The slab was cut from the bulk crystal, with two sheets of tetrahedra. Its lowest layers are held at the bulk's places, and their cut bonds are capped with H. Its top was annealed with the learned potential PET-MAD-S 1.6, and r²SCAN+rVV10 then chose among several forms. For this record DFT relaxed all but the 40 held atoms of the slab's 124 (Si₃₃C₃H₂₄O₆₄), in a periodic cell of 12.86 by 12.86 Å at 99° (1.63 nm²) that is 25 Å high. The cell's sides and the held atoms' places were set beforehand, with our DFT code, another plane-wave PAW code.", "dft": "Plane-wave PAW DFT in VASP 6.6.1, with a cutoff of 500 eV, the Γ point alone, Gaussian smearing of 0.01 eV and a dipole correction. Each gas is one molecule in a box, at the same cutoff. The PAW datasets are VASP's C_GW_new, H_GW, O_GW_new and Si, whose projectors are applied in real space on slabs. Structures were converged on r²SCAN+rVV10's own forces, to 0.03 eV/Å unless a doubt says otherwise, by our optimiser, in which a learned potential only chooses the next point. Each energy is then a single point from a fresh start, with its total moment held at a whole number. Where a closed shell on a slab had orbitals that polarise easily, or a narrow gap, a start with opposed moments was tried too, and a triplet if that won, if the gap was narrow or, in r²SCAN+rVV10, if one atom had filled and empty levels close together. A molecule with a small gap was tried at other total moments. Other methods began from r²SCAN+rVV10's moments, and on a slab kept an open shell's total. The lowest state is given, and that search can miss a lower one. The values in HSE06-D3(BJ), rev-vdW-DF2 and RPBE are such single points on r²SCAN+rVV10's structures, and not those methods' own minima or saddles. RPBE has no dispersion term, so can put a state that dispersion binds, as it does a large adsorbed molecule, far too high. Short launches in RPBE start each run, seed its spins, and print the charges of r²SCAN+rVV10's orbitals, which they then hold still. Their energies and forces, of which VASP can warn, aren't used. HSE06's exact exchange is on VASP's coarser grid (PRECFOCK = Fast), which by an estimate puts about 1% of such cases off by 0.02 to 0.05 eV, or over 10% of a small value.", "search": "Paths were searched with the potential PET-MAD (PET-MAD-S 1.6, learned from r²SCAN without spin), with D3(BJ) added. From 1 choice of reacting atoms it relaxed 179 poses with the bonds half made, tried to climb from 26 of them to saddles, and drove the bonds from 16 other starts, and found 42 paths, repeats included. 7 of the lowest paths were then tried in DFT. The record gives one that runs downhill from the gas if there is one, and otherwise the lowest, preferring those without side reactions. Each saddle has a negative curvature in DFT, and was followed down on both sides. A lower path, or another reaction altogether, may exist. Any barrier between the gas and the path's start wasn't searched for in DFT. Beside those counts, a second search from 40 new starts, with another learned potential, offered DFT two further paths. The lowest product was also sought by a second search, from new starts.", "clusters": "A value “on a cluster” is the slab's in HSE06-D3(BJ), plus the named method's less HSE06-D3(BJ)'s on C3H14O2Si2, which is cut from each structure around the reacting atoms, with H on its 3 cut bonds. A gas is its own cluster. Those runs are PySCF's, all-electron and scalar-relativistic (X2C), with density fitting and no counterpoise correction. The functionals are in x2c-TZVPPall with added diffuse functions, and the VV10 and rVV10 terms are evaluated on densities that were converged without them. CCSD(T) is on restricted Hartree–Fock orbitals in x2c-TZVPPall, with a frozen core, and without the empty natural orbitals that MP2 and HSE06 hardly fill. MP2 adds those orbitals and the step to x2c-QZVPPall with diffuse functions, without extrapolating. Whatever the cluster leaves out, such as most of a molecule's binding by dispersion, stays the hybrid's. As a test of the cut, the change from r²SCAN+rVV10 to HSE06-D3(BJ) in the barrier differs by 0.00 eV between cluster and slab, or 0% of that value. In six steps of deposition, ωB97M-V's values on a cluster lay a mean 0.07 eV (6%) from its values on the whole slab in our DFT code, mostly binding more, and 0.19 eV (25%) for one adsorption.", "zero_point_terms": "They are harmonic, from the vibrations of 18 atoms at and around the reacting bonds, with all the others held. DFT's are from central differences of 0.03 Å, which soften the turning of an X–H, so that a free H₂'s or HF's reads up to about 200i cm⁻¹. "}, "known_errors": ["Where 17 saddles from the same search were set against experiments, mostly for small molecules on silicon and metals, r²SCAN+rVV10's energy from the gas was off by 0.38 eV on average (70% of their mean size), and too low in 16. Against seven measured activation energies of eliminations from silanes, halodisilanes and germanes in the gas, r²SCAN+rVV10 with zero-point terms was off by 0.18 eV on average (8%), and missed our mark on the changes between like reactions (0.28 eV off, or about 100% of their mean size). On those molecules ωB97M-V (7%) and CCSD(T) (5%) met our marks. The highest step of one atom's removal didn't predict the measured activation energies of eight whole etches of Si and SiO₂, and missed our mark. Three of those, all by halogens or their atoms, had a stage for which no path to a stable product was found, and the other five were off by 0.8 eV on average (about 80%). These checks, and any counts of repeated searches, are from calculations in our DFT code, another code. The quickest 26 of 28 steps that were searched afresh in both codes had the same sort of outcome, though in one a search found only a part of the path. Their r²SCAN+rVV10 barriers and other energies differed by a mean 0.018 eV (under 2%), and by at most 0.05 eV but for two reaction energies (0.13 and 0.28 eV), whose searches probably found different products. The other 2 weren't compared.", "In a random 44 steps with a whole barrier, a harder search from another seed moved that by a mean 0.04 eV (3%), and lowered no highest saddle by over 0.05 eV, but in two it found only a barrier 0.3 or 0.5 eV (5 or 48%) higher. Of eight with a partial or stray path, it lowered one by 1.05 eV (75% of those barriers' mean). Of 11 with no barrier, it gave a saddle in one. ", "Energies are electronic ones, extrapolated to no smearing, with no zero-point, thermal or entropy terms and no spin–orbit coupling. They hold for this slab and coverage, and the slab's size wasn't varied for this case."], "reacting_bonds": {"mechanism_searched": "The reacting Si atom gains OH, and the O atom from which it parts gains H.", "site_and_mechanism": "directly", "bonds_to_form": ["Si112–O125", "O111–H126"], "bonds_to_break": ["O125–H126", "Si112–O111"]}, "outcome": "One saddle was found on the path.", "values": [{"quantity": "barrier", "definition": "The energy of the saddle less that of the path's start.", "eV": {"r²SCAN+rVV10": 1.7, "CCSD(T) on a cluster": 1.83, "HSE06-D3(BJ)": 1.76, "rev-vdW-DF2": 1.59, "RPBE": 1.6, "ωB97M-V on a cluster": 1.76}, "agreement": "The slab's 3 methods with dispersion span 0.17 eV, or 10% of r²SCAN+rVV10's value.", "zero_point_term_to_add_eV": {"r²SCAN+rVV10": -0.03}}, {"quantity": "saddle's energy from the gas", "definition": "The energy of the saddle less that of the reactants apart. It's negative where the saddle lies below the gas's level.", "eV": {"r²SCAN+rVV10": 1.0, "CCSD(T) on a cluster": 1.22, "HSE06-D3(BJ)": 1.13, "rev-vdW-DF2": 0.98, "RPBE": 1.47, "ωB97M-V on a cluster": 1.13}, "agreement": "The slab's 3 methods with dispersion agree on the sign, and span 0.15 eV, or 15% of r²SCAN+rVV10's value. RPBE, without dispersion, has the same sign as r²SCAN+rVV10.", "zero_point_term_to_add_eV": {"r²SCAN+rVV10": 0.1}}, {"quantity": "reverse barrier", "definition": "The energy of the saddle less that of the path's end.", "eV": {"r²SCAN+rVV10": 1.53, "CCSD(T) on a cluster": 1.61, "HSE06-D3(BJ)": 1.57, "rev-vdW-DF2": 1.45, "RPBE": 1.77, "ωB97M-V on a cluster": 1.55}, "agreement": "The slab's 3 methods with dispersion span 0.12 eV, or 8% of r²SCAN+rVV10's value.", "zero_point_term_to_add_eV": {"r²SCAN+rVV10": 0.0}}, {"quantity": "adsorption energy", "definition": "The energy of the path's start less that of the reactants apart. It's negative where the gas binds, before it reacts. Only places near the reacting sites were searched.", "eV": {"r²SCAN+rVV10": -0.7, "CCSD(T) on a cluster": -0.61, "HSE06-D3(BJ)": -0.63, "rev-vdW-DF2": -0.61, "RPBE": -0.13, "ωB97M-V on a cluster": -0.62}, "agreement": "The slab's 3 methods with dispersion agree on the sign, and span 0.09 eV, or 13% of r²SCAN+rVV10's value. RPBE, without dispersion, has the same sign as r²SCAN+rVV10.", "zero_point_term_to_add_eV": {"r²SCAN+rVV10": 0.13}}, {"quantity": "reaction energy", "definition": "The energy of the products apart less that of the reactants apart. It's negative where the step releases energy. The surface after was relaxed from this path's end, and may not be in its lowest form.", "eV": {"r²SCAN+rVV10": 0.4, "CCSD(T) on a cluster": 0.54, "HSE06-D3(BJ)": 0.52, "rev-vdW-DF2": 0.41, "RPBE": 0.06, "ωB97M-V on a cluster": 0.52}, "agreement": "The slab's 3 methods with dispersion agree on the sign, and span 0.12 eV, or 30% of r²SCAN+rVV10's value. RPBE, without dispersion, has the same sign as r²SCAN+rVV10.", "zero_point_term_to_add_eV": {"r²SCAN+rVV10": 0.03}}, {"quantity": "reaction energy before anything leaves", "definition": "The energy of the path's end less that of the reactants apart.", "eV": {"r²SCAN+rVV10": -0.53, "CCSD(T) on a cluster": -0.38, "HSE06-D3(BJ)": -0.44, "rev-vdW-DF2": -0.47, "RPBE": -0.3, "ωB97M-V on a cluster": -0.42}, "agreement": "The slab's 3 methods with dispersion agree on the sign, and span 0.09 eV, or 17% of r²SCAN+rVV10's value. RPBE, without dispersion, has the same sign as r²SCAN+rVV10.", "zero_point_term_to_add_eV": {"r²SCAN+rVV10": 0.11}}, {"quantity": "desorption energy of what leaves", "definition": "The energy of the products apart less that of the path's end. It includes the surface's relaxation afterwards, and no barrier to it was searched for.", "eV": {"r²SCAN+rVV10": 0.93, "CCSD(T) on a cluster": 0.92, "HSE06-D3(BJ)": 0.96, "rev-vdW-DF2": 0.88, "RPBE": 0.36, "ωB97M-V on a cluster": 0.93}, "agreement": "The slab's 3 methods with dispersion agree on the sign, and span 0.08 eV, or 9% of r²SCAN+rVV10's value. RPBE, without dispersion, has the same sign as r²SCAN+rVV10.", "zero_point_term_to_add_eV": {"r²SCAN+rVV10": -0.07}}], "rate_constants": {"about": "log₁₀ of rates in s⁻¹ over one saddle at one site, by harmonic transition-state theory. Each takes its method's energies, and r²SCAN+rVV10's quantum vibrations of the atoms that the zero-point terms cover, with those under 50 cm⁻¹ raised to that. The spread is that of the methods with dispersion. It isn't the whole error, since tunnelling, other paths, anharmonic motion and the other atoms' entropy are left out. None is given where a barrier is too low for the theory, or from a molecule that the method binds by under 3kT. They haven't been checked against measurements, and aren't rates of growth or etching.", "tables": [{"of": "From the gas over the saddle. It's for a free site and an ideal gas at 1 Torr, and holds while adsorbed molecules mostly desorb again. None is given where they would mostly fill the site.", "rates": [{"celsius": 25, "log10_per_second": {"r²SCAN+rVV10": -16.8, "CCSD(T) on a cluster": -20.6, "HSE06-D3(BJ)": -19.1, "rev-vdW-DF2": -16.5, "RPBE": -24.7, "ωB97M-V on a cluster": -19.1}, "spread_in_decades": 4.1}, {"celsius": 250, "log10_per_second": {"r²SCAN+rVV10": -9.2, "CCSD(T) on a cluster": -11.3, "HSE06-D3(BJ)": -10.5, "rev-vdW-DF2": -9.0, "RPBE": -13.7, "ωB97M-V on a cluster": -10.5}, "spread_in_decades": 2.3}, {"celsius": 600, "log10_per_second": {"r²SCAN+rVV10": -5.0, "CCSD(T) on a cluster": -6.3, "HSE06-D3(BJ)": -5.8, "rev-vdW-DF2": -4.9, "RPBE": -7.7, "ωB97M-V on a cluster": -5.8}, "spread_in_decades": 1.4}]}, {"of": "From the path's start over the saddle. The molecule can desorb instead, so this doesn't rank gases by how readily they react.", "rates": [{"celsius": 25, "log10_per_second": {"r²SCAN+rVV10": -15.9, "CCSD(T) on a cluster": -18.1, "HSE06-D3(BJ)": -17.0, "rev-vdW-DF2": -14.0, "RPBE": null, "ωB97M-V on a cluster": -16.9}, "spread_in_decades": 4.1}, {"celsius": 250, "log10_per_second": {"r²SCAN+rVV10": -3.8, "CCSD(T) on a cluster": -5.1, "HSE06-D3(BJ)": -4.5, "rev-vdW-DF2": -2.8, "RPBE": null, "ωB97M-V on a cluster": -4.4}, "spread_in_decades": 2.3}, {"celsius": 600, "log10_per_second": {"r²SCAN+rVV10": 2.5, "CCSD(T) on a cluster": 1.8, "HSE06-D3(BJ)": 2.2, "rev-vdW-DF2": 3.2, "RPBE": null, "ωB97M-V on a cluster": 2.2}, "spread_in_decades": 1.4}]}, {"of": "Backwards from the path's end over the saddle. The molecule can desorb instead, so this doesn't rank gases by how readily they react.", "rates": [{"celsius": 25, "log10_per_second": {"r²SCAN+rVV10": -14.0, "CCSD(T) on a cluster": -15.2, "HSE06-D3(BJ)": -14.6, "rev-vdW-DF2": -12.6, "RPBE": -17.9, "ωB97M-V on a cluster": -14.3}, "spread_in_decades": 2.6}, {"celsius": 250, "log10_per_second": {"r²SCAN+rVV10": -2.9, "CCSD(T) on a cluster": -3.6, "HSE06-D3(BJ)": -3.3, "rev-vdW-DF2": -2.1, "RPBE": -5.2, "ωB97M-V on a cluster": -3.1}, "spread_in_decades": 1.5}, {"celsius": 600, "log10_per_second": {"r²SCAN+rVV10": 2.9, "CCSD(T) on a cluster": 2.5, "HSE06-D3(BJ)": 2.7, "rev-vdW-DF2": 3.4, "RPBE": 1.5, "ωB97M-V on a cluster": 2.8}, "spread_in_decades": 0.9}]}]}, "notes": ["A separate search over sites and conformers found no product of this equation alone that lies more than 0.05 eV below this path's."], "states": {"about": "All of these are r²SCAN+rVV10's, unless a key names another method. An atom's number is its place in the cell, and a bonded neighbour is any atom within about 1.3 times the sum of the covalent radii, which at a saddle can be a mere contact. Energies count from the surface before the step, with any arriving gas far away. An imaginary wavenumber is from DFT's curvature along a direction that the optimiser's model gave, so its size is roughly a lower limit. Stiff vibrations are the harmonic ones above 1300 cm⁻¹, of the atoms around the reacting bonds alone. A slab's gap and edges are those of the whole thin slab at its k-points, surface states and underside included, so they aren't the material's own. Where a molecule has no bound empty level, its LUMO is a state of its box. The dipole is the whole cell's, and is positive where its positive end is on top. Bader's charges are from VASP's smooth valence density, in basins that critic2 found, and in tests lay up to 0.23 e from those of our DFT code (about 6% of Si's, and 10% of H's). ", "in_order": [{"state": "the surface before the step", "is": "a minimum", "lengths_Å": {"Si112–O111": 1.67}, "bonded_neighbours_Å": {"O111": "Si81 1.61, Si112 1.67", "Si112": "O111 1.67, C113 1.86, C117 1.86, C121 1.86"}, "bader_charges_e": {"O111": -1.64, "Si112": 2.91}, "gap_eV": {"r²SCAN+rVV10": 5.93, "HSE06-D3(BJ)": 6.77}, "band_edges_from_the_vacuum_eV": {"r²SCAN+rVV10": {"highest_filled": -7.3, "lowest_empty": -1.37}, "HSE06-D3(BJ)": {"highest_filled": -7.97, "lowest_empty": -1.21}}, "dipole_e_Å": 0.12, "angles_deg": {"Si112–O111–Si81": 138}}, {"state": "the arriving gas", "is": "a molecule of H₂O", "lengths_Å": {"O125–H126": 0.96}, "stiff_vibrations_per_cm": [1629, 3778, 3882], "bonded_neighbours_Å": {"O125": "H126 0.96, H127 0.96", "H126": "O125 0.96"}, "bader_charges_e": {"O125": -1.25, "H126": 0.62}, "homo_lumo_gap_eV": {"r²SCAN+rVV10": 7.19, "HSE06-D3(BJ)": 7.95}}, {"state": "the path's start", "is": "a minimum", "energy_eV": -0.7, "lengths_Å": {"Si112–O125": 3.51, "O111–H126": 1.84, "O125–H126": 0.98, "Si112–O111": 1.69}, "bonded_neighbours_Å": {"O111": "Si81 1.62, Si112 1.69", "Si112": "O111 1.69, C121 1.86, C117 1.86, C113 1.86", "O125": "H127 0.97, H126 0.98", "H126": "O125 0.98"}, "bader_charges_e": {"O111": -1.63, "Si112": 2.89, "O125": -1.32, "H126": 0.67, "sum over the atoms from the gas": 0.02}, "gap_eV": {"r²SCAN+rVV10": 6.06, "HSE06-D3(BJ)": 6.9}, "dipole_e_Å": 0.07}, {"state": "the saddle", "is": "a saddle", "energy_eV": 1.0, "lengths_Å": {"Si112–O125": 1.9, "O111–H126": 1.52, "O125–H126": 1.02, "Si112–O111": 2.04}, "angles_deg": {"H126–O125–Si112": 89, "O111–Si112–O125": 71, "O125–H126–O111": 127, "Si112–O111–H126": 72}, "bonded_neighbours_Å": {"O111": "Si81 1.57, Si112 2.04", "Si112": "C121 1.86, C117 1.87, C113 1.90, O125 1.90, O111 2.04", "O125": "H127 0.99, H126 1.02, Si112 1.90", "H126": "O125 1.02"}, "bader_charges_e": {"O111": -1.58, "Si112": 2.88, "O125": -1.44, "H126": 0.7}, "gap_eV": {"r²SCAN+rVV10": 5.02, "HSE06-D3(BJ)": 5.81}, "dipole_e_Å": 0.03}, {"state": "the path's end", "is": "a minimum", "energy_eV": -0.53, "lengths_Å": {"Si112–O125": 1.69, "O111–H126": 0.98, "O125–H126": 1.77, "Si112–O111": 3.66}, "bonded_neighbours_Å": {"O111": "H126 0.98, Si81 1.61", "Si112": "O125 1.69, C121 1.86, C113 1.86, C117 1.86", "O125": "H127 0.98, Si112 1.69", "H126": "O111 0.98"}, "bader_charges_e": {"O111": -1.53, "Si112": 2.9, "O125": -1.5, "H126": 0.71}, "gap_eV": {"r²SCAN+rVV10": 6.13, "HSE06-D3(BJ)": 6.96}, "dipole_e_Å": 0.28}, {"state": "the surface after the step", "is": "a minimum", "lengths_Å": {"O111–H126": 0.97}, "stiff_vibrations_per_cm": [3761], "bonded_neighbours_Å": {"O111": "H126 0.97, Si81 1.63", "H126": "O111 0.97"}, "bader_charges_e": {"O111": -1.47, "H126": 0.68}, "gap_eV": {"r²SCAN+rVV10": 6.72, "HSE06-D3(BJ)": 7.76}, "band_edges_from_the_vacuum_eV": {"r²SCAN+rVV10": {"highest_filled": -8.33, "lowest_empty": -1.62}, "HSE06-D3(BJ)": {"highest_filled": -9.22, "lowest_empty": -1.46}}, "dipole_e_Å": -0.12}, {"state": "the leaving gas", "is": "a molecule of SiC₃H₁₀O", "lengths_Å": {"Si112–O125": 1.66}, "bonded_neighbours_Å": {"Si112": "O125 1.66, C113 1.86, C121 1.87, C117 1.87", "O125": "H127 0.96, Si112 1.66"}, "bader_charges_e": {"Si112": 2.91, "O125": -1.45}, "homo_lumo_gap_eV": {"r²SCAN+rVV10": 6.55, "HSE06-D3(BJ)": 6.94}}]}, "structures": {"about": "Positions in Å of the reacting groups and the atoms that hold them, with the vacuum along +z. The minima and saddles are r²SCAN+rVV10's. The slab is periodic in its plane, so two bonded atoms may be printed a cell apart.", "the path's start": "Si81 5.11 12.31 12.80; O111 5.11 11.67 14.29; Si112 6.02 11.83 15.70; C113 6.30 10.11 16.35; H114 6.77 10.16 17.34; H115 5.37 9.55 16.46; H116 6.99 9.56 15.71; C117 7.67 12.63 15.38; H118 8.21 12.12 14.57; H119 7.59 13.68 15.12; H120 8.28 12.55 16.28; C121 4.98 12.85 16.85; H122 4.72 13.81 16.39; H123 4.05 12.33 17.10; H124 5.50 13.07 17.79; O125 3.06 10.01 15.25; H126 3.79 10.55 14.89; H127 3.25 9.13 14.92", "the saddle": "Si81 5.04 12.36 12.82; O111 4.77 11.64 14.19; Si112 4.95 11.03 16.13; C113 4.83 9.89 17.64; H114 5.38 10.32 18.48; H115 3.80 9.73 17.96; H116 5.27 8.90 17.45; C117 6.80 11.10 15.88; H118 7.14 10.22 15.33; H119 7.11 11.98 15.30; H120 7.31 11.09 16.84; C121 3.99 12.55 16.64; H122 4.36 13.44 16.14; H123 2.94 12.43 16.36; H124 4.03 12.70 17.72; O125 3.78 9.84 15.20; H126 3.87 10.43 14.37; H127 4.23 9.00 14.95", "the path's end": "Si81 5.08 12.32 12.83; O111 5.02 11.73 14.32; Si112 3.43 9.60 16.84; C113 2.43 8.13 17.36; H114 2.51 7.96 18.44; H115 1.37 8.25 17.11; H116 2.78 7.22 16.86; C117 5.24 9.36 17.22; H118 5.60 8.40 16.84; H119 5.84 10.16 16.78; H120 5.42 9.36 18.30; C121 2.77 11.19 17.51; H122 3.36 12.04 17.15; H123 1.73 11.35 17.19; H124 2.79 11.21 18.60; O125 3.29 9.79 15.17; H126 4.33 11.08 14.57; H127 3.74 9.10 14.64"}, "run_times": ["relaxations with the learned potential PET-MAD and D3(BJ) (124 atoms): 180 s on 8 vCPUs (Intel Xeon).", "search for the step's paths with the learned potential PET-MAD and D3(BJ) (127 atoms): 3,114 s on 16 vCPUs (AMD EPYC).", "starts for a second search with the learned potential PET-MAD and D3(BJ) (127 atoms): 440 s on 8 vCPUs (AMD EPYC).", "searches for saddles and their ends with a learned potential, and not DFT (127 atoms): 76 s on one shared H100.", "single points on a second search's paths with the learned potential PET-MAD and D3(BJ) (127 atoms): 499 s on 4 vCPUs (AMD EPYC).", "search for the lowest product with the learned potential PET-MAD and D3(BJ) (127 atoms): 487 s on 16 vCPUs (AMD EPYC).", "first guesses at the step's saddles with the learned potential PET-MAD and D3(BJ) (127 atoms): 470 s on 16 vCPUs (AMD EPYC).", "relaxations with a learned potential, and not DFT (112 atoms): 57 s on one shared H100.", "checks of the proposed structures with the learned potential PET-MAD and D3(BJ) (127 atoms): 86 s on 8 vCPUs (AMD EPYC).", "single points of a molecule or a capped cluster in HSE06-D3(BJ), ωB97M-V, r²SCAN+rVV10, in a triple-zeta basis, in PySCF, 7 runs (3 to 21 atoms): 12 to 133 s each on 8 vCPUs (AMD EPYC, Intel Xeon).", "CCSD(T) of a molecule or a capped cluster in a triple-zeta basis, with MP2 in a quadruple-zeta one, in PySCF, 4 runs (3 to 18 atoms): 6 to 136 s each on 8 vCPUs (AMD EPYC, Intel Xeon).", "CCSD(T) of a molecule or a capped cluster in a triple-zeta basis, with MP2 in a quadruple-zeta one, in PySCF, 3 runs (21 atoms): 253 to 337 s each on 16 vCPUs (AMD EPYC)."]}